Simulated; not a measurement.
{"formula": "Y6GeSb3Se2", "space_group": "C2/m", "property": "Bader charges", "method": {"name": "r²SCAN+rVV10, with Bader's analysis of the density", "program": "our DFT code", "known_error": "In our tests on over 100 crystals, our DFT code's and VASP's mean charges of an element differed by 0.01 e in the median, and by about 0.3 e at most, in perchlorates, where our DFT code's match a calculation with all the electrons."}, "notes": ["A Bader charge is not an oxidation state: in a salt it's usually smaller, and in an alloy it also counts how the atoms share the space.", "Our own script averages the atoms' charges, and gives any maximum of the density on a bond between two like atoms of a non-metal or metalloid to those atoms.", "Electrons between the atoms, as in an electride, count as an atom's unless the density has a maximum there.", "The values leave out spin–orbit coupling."], "values": {"mean_charges_e": {"Y": 1.74, "Ge": -2.12, "Sb": -1.77, "Se": -1.52}, "mean_basin_volumes_Å3": {"Y": 16.4, "Ge": 36.1, "Sb": 40.4, "Se": 33.5}}, "structure": {"cell": {"a": 7.335, "b": 12.709, "c": 7.347, "beta": 109.37}, "sites": [["Y", "4i", 0.2444, 0, 0.7604], ["Y", "8j", 0.2415, 0.1622, 0.2373], ["Ge", "2a", 0, 0, 0], ["Sb", "2d", 0, 0.5, 0.5], ["Sb", "4h", 0, 0.1702, 0.5], ["Se", "4g", 0, 0.3343, 0]], "relaxed_in": "r²SCAN+rVV10", "starting_structure": "a calculated one from the Alexandria database"}, "ground_state": {"method": "r²SCAN+rVV10", "program": "our DFT code", "energy_above_hull_meV_per_atom": 15, "magnetic_order": "none"}, "repeats": [{"of": "Bader's analysis", "report": ["The program critic2 divided VASP's r²SCAN+rVV10 density of our DFT code's structure among the atoms by Bader's method.", "Bader charges, in e, as each element's mean: Y +1.73, Ge −2.10, Sb −1.75 and Se −1.51."]}], "run_times": {"this_property": ["Our DFT code, r²SCAN+rVV10 single point with Bader charges (12 atoms, 288 k-points): 24 s on 16 vCPUs (AMD EPYC)."]}}